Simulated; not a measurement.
{"material": "amorphous Hf₆₀Al₂₅Sc₁₅ oxynitride with 50% N", "nominal_atomic_percent": {"Al": 10.25, "Hf": 24.59, "N": 29.51, "O": 29.51, "Sc": 6.15}, "how_its_cells_were_made": "The learned potential PET-MAD-S 1.6 cooled 6 melts of about 100 atoms (starting temperature 4200 to 4500 K) at 93 to 290 K/ps, with its pressure corrected to DFT's, to 45% of their starting temperature, and then to 300 K in a few ps. VASP, in r²SCAN+rVV10 without spin, then relaxed each glass's atoms and volume at 0 K. Springs kept the hot anions from pairing. So fast a quench leaves more disorder than a real glass has, and the composition may really crystallise or unmix.", "cell": "Number 2 of 6. One cell's values scatter about the glass's.", "atoms_in_the_cell": {"Al": 11, "Hf": 24, "N": 29, "O": 30, "Sc": 6}, "structure": {"method": "A learned potential's quench, last relaxed in r²SCAN+rVV10 by our DFT code.", "cubic_cell_side_angstrom": 10.72, "positions_angstrom": {"Al": [[8.49, 2.52, 7.27], [2.22, 9.43, 9.16], [9.52, 4.78, 5.55], [5.04, 0.7, 9.65], [7.84, 4.75, 8.29], [6.61, 7.35, 9.13], [2.19, 1.66, 9.43], [7.97, 6.0, 3.93], [2.05, 0.46, 6.62], [5.86, 6.37, 6.28], [8.81, 7.93, 5.58]], "Hf": [[0.51, 2.96, 0.65], [0.27, 4.72, 8.66], [0.05, 10.48, 4.18], [2.14, 10.6, 1.75], [3.49, 4.15, 10.03], [4.94, 9.48, 7.05], [3.8, 1.32, 4.5], [5.58, 2.87, 7.52], [9.47, 7.74, 9.23], [8.15, 2.28, 10.48], [6.02, 6.31, 1.53], [7.38, 9.65, 0.02], [6.31, 3.35, 4.35], [4.35, 8.73, 0.76], [9.05, 8.37, 2.39], [3.86, 4.1, 2.44], [5.99, 0.77, 2.2], [6.13, 8.84, 4.03], [0.67, 5.79, 3.5], [3.51, 6.56, 8.03], [2.86, 4.31, 6.24], [1.08, 7.72, 6.45], [1.63, 6.89, 0.58], [9.25, 5.35, 0.72]], "N": [[2.63, 8.37, 7.68], [6.43, 0.85, 0.15], [7.08, 7.18, 5.09], [7.97, 6.11, 9.51], [9.7, 6.51, 4.68], [9.81, 8.09, 7.17], [1.56, 3.36, 9.43], [4.86, 2.42, 2.99], [0.82, 9.95, 5.96], [5.43, 7.45, 7.76], [8.19, 4.23, 4.33], [7.96, 6.52, 2.16], [0.01, 6.26, 10.07], [3.06, 6.19, 10.03], [6.03, 7.84, 0.06], [1.67, 0.36, 8.37], [4.89, 7.73, 2.55], [9.38, 4.19, 7.29], [2.27, 8.85, 0.43], [9.73, 3.72, 10.16], [8.97, 9.43, 4.38], [7.35, 2.98, 8.72], [7.11, 9.62, 2.18], [1.58, 5.72, 7.24], [9.16, 8.76, 0.43], [10.6, 4.18, 2.21], [4.03, 4.15, 8.06], [4.11, 5.83, 5.85], [2.0, 0.85, 3.52]], "O": [[7.65, 8.8, 8.88], [9.15, 0.95, 6.88], [1.71, 7.28, 4.58], [5.45, 0.85, 7.94], [9.73, 1.61, 1.25], [2.51, 3.44, 1.14], [0.4, 4.33, 5.04], [3.67, 0.07, 6.12], [4.69, 2.88, 5.64], [5.16, 10.67, 3.91], [7.82, 3.66, 1.29], [6.61, 9.89, 5.95], [7.35, 1.68, 3.51], [0.26, 9.76, 2.26], [7.14, 2.33, 6.07], [4.93, 4.73, 0.75], [6.6, 4.88, 6.97], [10.61, 6.9, 1.96], [4.23, 9.81, 9.46], [2.64, 4.04, 4.07], [1.42, 1.01, 0.3], [0.3, 9.2, 9.35], [4.14, 10.58, 1.5], [3.87, 1.96, 9.89], [2.09, 2.15, 5.92], [8.94, 0.45, 9.74], [4.52, 8.44, 5.25], [10.01, 1.6, 4.25], [2.46, 6.07, 2.32], [5.51, 5.09, 3.37]], "Sc": [[1.06, 2.67, 4.21], [10.33, 10.43, 0.19], [7.92, 0.52, 5.27], [10.33, 10.26, 7.67], [3.67, 6.95, 4.17], [8.95, 2.88, 2.83]]}}, "density": {"method": "The volume that VASP's r²SCAN+rVV10 gave after the learned potential's quench.", "known_error": "It was 4% from the measured density (root mean square) in 45 oxide glasses and dense films.", "g_per_cm3": 7.73}, "thermal_conductivity": {"method": "Calculated by the harmonic theory of Allen and Feldman, in r²SCAN+rVV10 without spin, by our plane-wave PAW DFT code. That relaxed the cell's atoms again at its volume, to 0.003 eV/Å, and found its force constants by perturbation theory, at 500 eV and Γ. They were interpolated to 4×4×4 wavevectors, with the long-ranged forces of the Born charges. A mode's diffusivity sums its couplings to the others by the heat flux, and we gave that sum's delta function a Gaussian's standard deviation of 1.3 meV, which is four spacings of the lower half of the modes. The modes have Bose–Einstein statistics, and the structure is frozen at every temperature. Anharmonicity, the long free paths of sound waves, any electrons' heat and a film's interfaces are left out.", "known_error": "It usually reads low, and it failed its check on films. For about 55 bulk oxide glasses at room temperature, it gave a median 0.8 of the measured value, and 0.65 to 1.1 for eight in ten. About a quarter of those were measured as diffusivities, which we multiplied by our own heat capacities. For 19 oxide and nitride films the median was 0.8 too, but that range was 0.5 to 1.6, and it predicted the changes between one laboratory's films no better than assuming none. In–Zn and In–Ga–Zn oxides read 0.45 to 0.75, and no oxide of Hf or Zr could be checked. Other temperatures are nearly unchecked, and the cold values can be much lower still, as Si₃N₄'s was at 100 K.", "at_300_k_w_per_m_k": 0.789, "along_x_y_and_z_at_300_k_w_per_m_k": [0.796, 0.778, 0.793], "by_temperature_w_per_m_k": {"100 K": 0.363, "150 K": 0.511, "200 K": 0.631, "250 K": 0.722, "300 K": 0.789, "400 K": 0.876, "500 K": 0.925, "600 K": 0.954}}, "dielectric_response": {"method": "Perturbation theory in r²SCAN+rVV10 by our DFT code, on a shifted 2×2×2 mesh, with the ions' part from the harmonic modes at Γ. One soft mode can dominate that part in a cell.", "known_error": "These weren't themselves checked against measurements. In 356 oxide cells both constants were a median 2% above those of a method in VASP, whose static constant erred by about 25% against measured oxides. That one was 1.6 to 1.8 times too high for five of nine films with much La or Zr, and only 0.4 to 0.6 of the four highest measured constants, those of Nb₂O₅, SrTa₂O₆, LaLuO₃ and a bismuth borate.", "electronic_dielectric_constant": 5.35, "static_dielectric_constant": 24.7, "mean_born_charges_e": {"Al": 2.8, "Hf": 4.73, "N": -3.07, "O": -2.6, "Sc": 3.78}}, "notes_on_the_results": {"remarks": ["1 of the 6 melts showed Bragg peaks at first, and ended amorphous only when cooled again, faster."]}, "run_times": ["r²SCAN+rVV10 relaxation, perturbation theory with a field and Allen–Feldman sums in our DFT code (100 atoms): 770 s on 16 vCPUs (AMD EPYC)."]}